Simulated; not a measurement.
{"formula": "TiPt5Ga", "space_group": "P4/mmm", "property": "surface energy and work function", "of": {"face": "(1 0 0)", "termination": "half a plane of TiPt2, with Pt3Ga at 1.97 Å beneath it as cut"}, "method": {"name": "r²SCAN on a slab", "program": "dft", "known_error": "In our r²SCAN tests, work functions were 0.2 eV too low on average and up to 0.7 (37 faces of 16 crystals), and five elements' mean surface energies within 21% of measurement; compounds' are untested."}, "notes": ["The surface stress is rough: in our test on one face of a metal, it went from 0.8 to 1.9 N/m with the mesh and the thickness.", "The cut leaves half of one plane on each side, and a face that ends in a whole plane can have very different values.", "The cut breaks 25.1 Pt–Pt (2.76 to 3.23 Å), 14.3 Ti–Pt (2.76 to 2.78 Å) and 7.2 Pt–Ga (2.55 Å) bonds per nm², for the two new faces together.", "The slab is bare and stoichiometric. A learned potential (PET-OMat) chose its cut and starting positions, from which r²SCAN relaxed it. A reconstruction may have been missed, and no other thickness was tried.", "The values leave out spin–orbit coupling."], "structure": {"cell": {"a": 3.937, "c": 7.083}, "sites": [["Ti", "1a", 0, 0, 0], ["Pt", "1c", 0.5, 0.5, 0], ["Pt", "4i", 0, 0.5, 0.2721], ["Ga", "1d", 0.5, 0.5, 0.5]], "relaxed_in": "r²SCAN", "starting_structure": "a calculated one from the Alexandria database", "slab": {"atoms": 56, "thickness_A": 15.7, "surface_cell": {"a": 3.94, "b": 14.17, "gamma": 90.0}}}, "values": {"surface_energy_J_per_m2": 2.23, "work_function_eV": 4.96, "tensile_surface_stress_averaged_over_directions_N_per_m": 1.7, "outer_atoms_move_out_from_slab_middle_A": {"Ti": -0.35, "Pt": 0.03}}, "ground_state": {"method": "r²SCAN", "program": "dft", "energy_above_hull_meV_per_atom": 0, "magnetic_order": "none"}, "notes_on_the_results": {"notes": ["Another cut of this face gives 2.22 J/m², as the mean of its two sides."]}, "run_times": {"this_property": ["The learned potential PET-OMat, first guess at the structure, which DFT may not use (7 atoms): 24 s on 4 vCPUs (AMD EPYC).", "The learned potential PET-OMat, screening and relaxations of candidate slabs, 3 runs (at most 112 atoms): from 32 s (1 face) to 3.8 min (13 faces) on 16 vCPUs, summing to 4.9 min.", "r²SCAN relaxation in a fixed cell, 6 runs (cell with vacuum): from 17 s (14 atoms, 100 k-points, 5 steps) to 2.2 min (56 atoms, 25 k-points, 5 steps) on 16 vCPUs, summing to 5.8 min.", "r²SCAN single point, 4 runs: from 41 s (7 atoms, 1,960 k-points) to 85 s (14 atoms, 196 k-points, cell with vacuum) on 4 vCPUs (Intel Xeon), summing to 4.4 min.", "r²SCAN single point, 8 runs: from 22 s (14 atoms, 952 k-points) to 74 s (14 atoms, 931 k-points) on 16 vCPUs, summing to 6.1 min.", "Together these used 4.8 vCPU-hours.", "These runs were for 6 cuts of its faces together."]}}